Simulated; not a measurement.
{"formula": "K2UPuO6", "space_group": "Fm-3m", "property": "relaxed structure and formation energy", "method": {"name": "r²SCAN", "program": "dft", "known_error": "On compounds of Pa to Cm in our tests, with or without rVV10, it missed over 50 measured formation enthalpies by 0.07 to 0.08 eV per atom and 147 volumes by 2.2% on average."}, "notes": ["A learned potential took the relaxation's first steps, and DFT finished it. No distortion of lower symmetry was looked for, except any that an order of spins or orbitals brings, so the crystal may be unstable against one.", "The values with spin–orbit coupling rest on a further run, with no atom moved and the spins started along c. All the others leave it out. With Pa to Cm we haven't tested the coupling's effect on the formation energy against measurement, and it can differ much between functionals and between programs.", "The hull is built from a list of measured and predicted phases of these elements, in the same method. Most of those were relaxed by a learned potential and then loosely by DFT, which in a few left the potential's cell as it was.", "In our tests the cohesive energies of Th to Cm missed by up to 1 eV per atom.", "The density takes Pu's mass number as 244.", "The formation energy is relative to bcc K, α-U, distorted δ-Pu (not its usual form, antiferromagnetic in r²SCAN, unlike the real metal) and O₂ molecules.", "Our list of phases has no other structure of this formula, so none was compared.", "A partly filled 5f shell has several states in r²SCAN, and a calculation can end in one that is up to 0.1 eV per atom above the lowest, with another gap and another ranking of the magnetic orders.", "The moments on plutonium are the spins alone, without the orbital moment, which opposes the spin and is usually as large or larger. The real moments on plutonium, and their order, may be quite different, or they may vanish.", "Uranium and plutonium have no stable isotopes, so this crystal is radioactive.", "Its two gaps alone don't show whether spin–orbit coupling has inverted the bands.", "With spin–orbit coupling a gap in r²SCAN is usually too narrow, unless the bands are inverted, so it needn't be nearer the real one than the gap without.", "r²SCAN can choose the wrong magnetic order, or give one to a crystal that really has none."], "caution": "Some of these results are doubtful; see the notes after them.", "structure": {"cell": {"a": 8.607}, "sites": [["K", "8c", 0.25, 0.25, 0.25], ["U", "4a", 0, 0, 0], ["Pu", "4b", 0.5, 0.5, 0.5], ["O", "24e", 0.2422, 0, 0]], "relaxed_in": "r²SCAN", "before_relaxation": {"source": "a calculated one from the Alexandria database", "space_group": "Fm-3m", "cell": {"a": 8.632}, "sites": [["K", "8c", 0.25, 0.25, 0.25], ["U", "4a", 0, 0, 0], ["Pu", "4b", 0.5, 0.5, 0.5], ["O", "24e", 0.2439, 0, 0]]}}, "values": {"formation_energy_eV_per_atom": -3.03, "energy_above_hull_meV_per_atom": 41, "cohesive_energy_eV_per_atom": 5.78, "band_gap_eV": 0.96, "gap_is_direct": false, "least_direct_gap_eV": 1.03, "density_g_per_cm3": 6.84, "volume_Å3_per_atom": 15.94, "magnetic_order": "ferromagnetic", "kind_of_order_is_decided_in_this_method": true, "net_moment_μB_per_formula_unit": 4.0, "formation_energy_with_spin_orbit_eV_per_atom": -3.072, "band_gap_with_spin_orbit_eV": 0.68, "dimensions_of_bonding": 3, "is_polar": false, "nearest_neighbours_Å": {"U–O": 2.08, "Pu–O": 2.22, "K–O": 3.04}, "neighbours": {"K": "12 O at 3.04 Å [KO₁₂ cuboctahedron]", "U": "6 O at 2.08 Å [UO₆ octahedron]", "Pu": "6 O at 2.22 Å [PuO₆ octahedron]", "O": "1 U at 2.08 Å, 1 Pu at 2.22 Å and 4 K at 3.04 Å"}, "shortest_distances_of_other_pairs_Å": {"K–U": 3.73, "K–Pu": 3.73}, "lowest_mixture_of_other_formulas": [{"formula": "K2UO4", "space_group": "I4/mmm", "share_of_atoms": 0.7, "formation_energy_eV_per_atom": -2.853, "structure_is_from": "the Materials Project"}, {"formula": "PuO2", "space_group": "Fm-3m", "share_of_atoms": 0.3, "formation_energy_eV_per_atom": -3.581, "structure_is_from": "the Materials Project"}], "energy_above_that_mixture_meV_per_atom": 41}, "notes_on_the_results": {"notes": ["Through its 6 O, U shares corners with 6 Pu. Through its 6 O, Pu shares corners with 6 U. That count leaves out K.", "A distortion to a lower symmetry strains the crystal by up to 0.6% and shifts atoms by up to 0.02 Å, which is averaged out in the structure that is given.", "The band gap is indirect, from X to Γ. Both edges of the gap belong to the majority spin. The least direct gap within one spin lies at X. r²SCAN puts the filled 5f levels of plutonium too high and the empty ones too low, so the real gap may be much wider than r²SCAN's, as it was by 1.5 to 2 eV in our tests of three dioxides."]}, "run_times": {"relaxation_and_ground_state": ["The learned potential PET-OMat, first guess at the structure, which DFT may not use (10 atoms): 6 s on 4 vCPUs (AMD EPYC).", "r²SCAN single point, 6 runs (spin-polarised): from 5 s (10 atoms, 4×4×4 k-mesh) to 56 s (10 atoms, 8×8×8 k-mesh) on 4 vCPUs, summing to 2.5 min.", "r²SCAN single point, 4 runs (spin-polarised): from 46 s (10 atoms, 6×6×6 k-mesh) to 69 s (20 atoms, 256 k-points) on 16 vCPUs (Intel Xeon), summing to 3.9 min.", "r²SCAN single point (40 atoms, 128 k-points, spin-polarised): 12 min on 32 vCPUs (Intel Xeon).", "r²SCAN relaxation (10 atoms, 5×5×5 k-mesh, spin-polarised, 4 steps): 44 s on 4 vCPUs (Intel Xeon).", "r²SCAN relaxation, 2 runs (40 atoms, spin-polarised): 5.2 min (72 k-points, 2 steps) and 25 min (128 k-points, 6 steps) on 16 vCPUs (Intel Xeon).", "r²SCAN single point with band energies, 2 runs (10 atoms, 6×6×6 k-mesh, spin-polarised): 50 s (bands at 226 k-points) and 55 s (bands at 33 k-points) on 16 vCPUs (Intel Xeon).", "r²SCAN single point with band energies (10 atoms, 4×4×4 k-mesh, bands at 12 k-points, spin-polarised): 25 s on 4 vCPUs (AMD EPYC).", "r²SCAN+SOC single point with band energies, 2 runs (10 atoms, 4×4×4 k-mesh): 1.9 min (bands at 12 k-points) and 4.7 min (with a search for the band edges over many further k-points) on 16 vCPUs (Intel Xeon).", "Together these used 18 vCPU-hours."]}}